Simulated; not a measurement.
{"formula": "SrTiO3", "space_group": "Pm-3m", "property": "a dopant's or impurity's charge states, levels and formation energy", "of": {"defect": "V on Ti's site"}, "series": ["Guests on Ti's site in SrTiO3 (Pm-3m)", "V on Ti's site in different crystals"], "results": {"r²SCAN": {"method": {"name": "r²SCAN supercell at one k-point, searched from several starting structures in PBEsol, with more supplied afterwards, corrected for its size, and set against HSE06's band edges, with the energies of the states that are stable or nearly so from a larger supercell of 130 atoms", "program": "VASP 6.6.1 for the supercells and the alignment of the band edges, and our DFT code for the host's permittivities, gap in HSE06 and competing phases, with our own scripts for the search, the relaxations and the size correction", "known_error": "As it's run here, against 45 measured levels of 3d metals on a site (19 in Si or Ge), this method was 0.21 eV off on average, or 17% of the gap (101% at worst), and mostly too high, where guessing mid-gap is 24% off. Any that it didn't find in the gap (8) count as at its edge. That missed our pass mark, since it often mistook the change from one guest to another. As it's run here, 30 levels of 3d metals were 0.19 eV from measured ones on average, or 22% of their mean depth, and mostly too high. Any that it didn't find in the gap (1) count as at its edge. The tests of the method as it's run here weren't blind: the calculation, and our rules for which values count, were refined after results on those cases had been seen, though nothing was fitted to them. With earlier builds and no larger supercell, a blind test passed our mark on 28 levels of Ti to Cu, nearly all in tetrahedral semiconductors, whose depths were 0.18 eV from measured ones on average (21% of the mean depth), though both in gaps of over 3.5 eV were 0.8 eV too high. Formation energies were checked only for 8 interstitial 3d metals in Si, and were 0.43 eV (16%) from measured ones on average, and mostly too low.", "formation_energies": "They are VASP's, all lowered by 0.04 eV, which is our DFT code's difference from it on single points at a charge of +1, each with its own elements. That is because VASP's PAW files here are lighter. At a charge of +3 the shifted energy still lies about 0.18 eV above our DFT code's."}, "values": {"host_band_gap_in_HSE06_eV": 3.33, "stable_charges": [1, 0, -1, -2], "further_charges_may_be_stable": true, "transition_levels": [{"charges": "+1/0", "above_valence_band_eV": 2.24, "below_conduction_band_eV": 1.09}, {"charges": "0/-1", "above_valence_band_eV": 2.67, "below_conduction_band_eV": 0.67}, {"charges": "-1/-2", "above_valence_band_eV": 2.87, "below_conduction_band_eV": 0.46}], "formation_energy_with_fermi_level_at_valence_band_top_eV": {"+1": -2.16, "0": 0.08, "-1": 2.74, "-2": 5.61}, "formation_energy_with_fermi_level_in_mid_gap_eV": -0.5, "growth_for_these_energies": {"favours_the_defect": "most", "chemical_potentials_from_elements_at_0_K_eV": {"V": -0.24, "Ti": -2.32}, "in_equilibrium_with": ["solid SrVO₃ from the Materials Project"]}, "unpaired_electrons": {"+1": 0, "0": 1, "-1": 2, "-2": 3}, "capture_of_a_carrier": {"charge_before": 0, "captures": "hole", "zero_phonon_line_eV": 2.24, "relaxation_energy_eV": 0.81, "mean_phonon_energy_meV": 84, "huang_rhys_factor": 9.6, "classical_barrier_to_nonradiative_capture_eV": 0.64, "emission_peak_if_radiative_eV": 1.43, "emission_width_at_300_K_eV": 0.64}}, "bader_charges": {"method": "Bader's partition of r²SCAN's density in our DFT code, on VASP's structures and spins, in units of e. They are usually much smaller than formal charges.", "by_the_cell's_charge": {"+3": {"guest": 2.32, "atom_that_it_replaces": 2.34, "nearest_neighbours": [{"element": "O", "count": 6, "mean_charge": -1.02, "in_the_perfect_crystal": -1.32}]}, "+1": {"guest": 2.37, "atom_that_it_replaces": 2.34, "nearest_neighbours": [{"element": "O", "count": 6, "mean_charge": -1.25, "in_the_perfect_crystal": -1.32}]}, "0": {"guest": 2.2, "atom_that_it_replaces": 2.34, "nearest_neighbours": [{"element": "O", "count": 6, "mean_charge": -1.3, "in_the_perfect_crystal": -1.32}]}, "−1": {"guest": 2.0, "atom_that_it_replaces": 2.34, "nearest_neighbours": [{"element": "O", "count": 6, "mean_charge": -1.32, "in_the_perfect_crystal": -1.32}]}, "−2": {"guest": 1.85, "atom_that_it_replaces": 2.34, "nearest_neighbours": [{"element": "O", "count": 6, "mean_charge": -1.34, "in_the_perfect_crystal": -1.32}]}}}, "second_code": {"method": "Our DFT code repeated the stable states in r²SCAN as single points on VASP's structures and spins, with its own PAW files and its own energies of the elements. It then searched each for a lower electronic state, with the spin free and the atoms held. The structures, the band edges, any change in a larger supercell and any hydrogen-like estimate are taken from the first calculation, so those aren't checked.", "levels_above_valence_band": {"(+1/0)": {"VASP_eV": 2.24, "dft_eV": 2.25, "difference_as_percent_of_the_gap": 0.2}, "(0/−1)": {"VASP_eV": 2.67, "dft_eV": 2.68, "difference_as_percent_of_the_gap": 0.4}, "(−1/−2)": {"VASP_eV": 2.87, "dft_eV": 2.91, "difference_as_percent_of_the_gap": 1.2}}, "formation_energy_from_the_elements_in_mid_gap": {"VASP_eV": 1.63, "dft_eV": 1.59, "difference_as_percent": -2.8}, "search_by_charge": {"+3": "It found no state more than 0.05 eV lower.", "+1": "It found no state more than 0.05 eV lower.", "0": "It found no state more than 0.05 eV lower.", "−1": "It found no state more than 0.05 eV lower.", "−2": "It found no state more than 0.05 eV lower."}}, "g0w0": {"method": "Our DFT code ran G₀W₀ from r²SCAN, without spin–orbit coupling, on the host's own cell, with a k-mesh of 4×4×4, and on the defect's closed shells, with the supercell's 60 sites and one k-point. A closed shell's quasiparticle gives the level with the atoms held, and our own code corrects that for the cell's size, taking its charge as a point. VASP's energy of the relaxation that follows is added where an electron leaves, and subtracted where one arrives. A level that takes several electrons at once is the mean of its steps. These levels weren't converged in the cell's size or checked against measurements, and a d or f level can depend strongly on the functional from which G₀W₀ starts.", "host's_gap_eV": 3.41, "levels": {"(+1/0)": {"r²SCAN's_level_as_percent_of_HSE06's_gap": 67, "G₀W₀'s_level_above_its_valence_band_eV": 2.13, "as_percent_of_its_gap": 62, "steps": [{"from_charge": 1, "to_charge": 0, "G₀W₀'s_level_with_the_atoms_held_eV": 2.87, "r²SCAN's_relaxation_energy_eV": 0.67, "change_in_a_larger_supercell_eV": -0.07}]}}}}, "HSE06": {"method": {"name": "HSE06 supercell at one k-point, with the atoms relaxed from where r²SCAN left them after a search in PBEsol, and also from where the other hybrid did, and from the structures that were supplied afterwards, and corrected for its size, with r²SCAN's changes of energy in a larger supercell of 130 atoms", "program": "Our DFT code, after the semilocal runs in VASP 6.6.1, with our own scripts for the search, the relaxations and the size correction", "known_error": "As it's run here, against 45 measured levels of 3d metals on a site (19 in Si or Ge), this method was 0.18 eV off on average, or 16% of the gap (101% at worst), where guessing mid-gap is 24% off. Any that it didn't find in the gap (7) count as at its edge. That missed our pass mark, since it often mistook the change from one guest to another. As it's run here, 30 levels of 3d metals were 0.18 eV from measured ones on average, or 21% of their mean depth. Any that it didn't find in the gap (5) count as at its edge. The tests of the method as it's run here weren't blind: the calculation, and our rules for which values count, were refined after results on those cases had been seen, though nothing was fitted to them."}, "values": {"host_band_gap_eV": 3.33, "stable_charges": null, "transition_levels": [{"charges": "+3/+1", "above_valence_band_eV": 0.61, "below_conduction_band_eV": 2.72}, {"charges": "+1/0", "above_valence_band_eV": 1.86, "below_conduction_band_eV": 1.47}, {"charges": "0/-1", "above_valence_band_eV": 2.44, "below_conduction_band_eV": 0.89}], "capture_of_a_carrier": {"charge_before": 0, "captures": "hole", "zero_phonon_line_eV": 1.86, "relaxation_energy_eV": 1.11, "mean_phonon_energy_meV": 72, "huang_rhys_factor": 15.4, "classical_barrier_to_nonradiative_capture_eV": 0.13, "emission_peak_if_radiative_eV": 0.75, "emission_width_at_300_K_eV": 0.71}}}, "DD-RSH-CAM": {"method": {"name": "DD-RSH-CAM supercell at one k-point, with the atoms relaxed from where r²SCAN left them after a search in PBEsol, and from the structures that were supplied afterwards, and corrected for its size, with r²SCAN's changes of energy in a larger supercell of 130 atoms", "program": "Our DFT code, after the semilocal runs in VASP 6.6.1, with our own scripts for the search, the relaxations and the size correction", "known_error": "As it's run here, against 42 measured levels of 3d metals on a site (19 in Si or Ge), this method was 0.23 eV off on average, or 19% of the gap (89% at worst), where guessing mid-gap is 24% off. Any that it didn't find in the gap (7) count as at its edge. That missed our pass mark, since it often mistook the change from one guest to another. It gave no value for 3 more. As it's run here, 27 levels of 3d metals were 0.44 eV from measured ones on average, or 51% of their mean depth. We count that as a miss. Any that it didn't find in the gap (7) count as at its edge. It gave no value for 3 more, which may be the harder ones. The tests of the method as it's run here weren't blind: the calculation, and our rules for which values count, were refined after results on those cases had been seen, though nothing was fitted to them."}, "values": {"host_band_gap_eV": 4.27, "stable_charges": null, "transition_levels": [{"charges": "+3/+1", "above_valence_band_eV": 1.19, "below_conduction_band_eV": 3.08}, {"charges": "+1/0", "above_valence_band_eV": 1.74, "below_conduction_band_eV": 2.53}, {"charges": "0/-1", "above_valence_band_eV": 2.43, "below_conduction_band_eV": 1.84}], "capture_of_a_carrier": {"charge_before": -1, "captures": "hole", "zero_phonon_line_eV": 2.43, "relaxation_energy_eV": 1.17, "mean_phonon_energy_meV": 89, "huang_rhys_factor": 13.2, "classical_barrier_to_nonradiative_capture_eV": 0.34, "emission_peak_if_radiative_eV": 1.26, "emission_width_at_300_K_eV": 0.79}}}}, "agreement": "This defect has no settled list of stable charges in HSE06 or DD-RSH-CAM, so the functionals aren't compared on those, or on whether it has donor or acceptor levels. Of the levels that can be compared, (+1/0) differs most: r²SCAN, HSE06 and DD-RSH-CAM put it 67%, 56% and 41% of the way up their gaps, and differ by 26% of the gap. These results aren't independent: they share the structures that were supplied, the hybrids otherwise start from r²SCAN's structures and spins, or from each other's, and try no other charge, and r²SCAN takes HSE06's band edges. At a charge of −3 their spins differ, with a net moment of 0 μB in r²SCAN, 4 μB in HSE06 and 4 μB in DD-RSH-CAM.", "formation_energy_from_the_elements_in_mid_gap": {"about": "The guest comes from its element at 0 K, and any atom that it replaces returns to its own, so no compound limits their chemical potentials. The Fermi level is in the middle of HSE06's gap, and each method has its own lowest charge there. The elements have r²SCAN's structures and magnetic orders in each method, but for weak moments and moves worth under 0.05 eV, and any change that r²SCAN found in a larger supercell is added in each. Unless it's noted otherwise, the r²SCAN and rev-vdW-DF2 values are VASP's, shifted by our DFT code's difference from it on single points in r²SCAN. The HSE06 value comes from the same code and supercells as its levels, with no dispersion forces. The rev-vdW-DF2 value comes from single points in VASP on r²SCAN's structures and spins, at each charge within 0.5 eV of the lowest in r²SCAN. HSE06's and rev-vdW-DF2's formation energies haven't been checked against measurements.", "r²SCAN": {"program": "VASP, shifted towards our DFT code", "charge": 1, "energy_eV": 1.59}, "HSE06": {"no_value": "It isn't settled in this method."}, "rev-vdW-DF2": {"program": "VASP, shifted towards our DFT code", "charge": 1, "energy_eV": 1.5}, "agreement": {"on_the_sign": "they agree", "spread_eV": 0.09, "spread_as_percent_of_the_mean_size": 6}}, "explaining_quantities": {"about": "These are for the first supercell, and the charges that came out stable, except those whose energy is only an estimate. Each functional relaxes from the last one's structure, and stops once it's predicted to gain under 8 meV more (16 in r²SCAN, after its first step), so distances may be a few hundredths of an Å off its own minimum, or still the last one's. One k-point can split bonds that should be equal, by as much as 6% for a soft centre in a narrow gap, and so a splitting of that size doesn't show a real distortion. A guest's move off its site may be false too. Orbitals are Kohn–Sham ones at the supercell's one k-point, which misses the band edges, and count from that functional's own valence-band top with no correction for the cell's charge, so they aren't transition levels. The nearest atoms needn't all be bonded.", "host_band_edges_on_r²SCAN's_structure_with_the_mean_potentials_aligned": {"r²SCAN": {"valence_band_top_eV": 0.0, "conduction_band_bottom_eV": 2.24}, "HSE06": {"valence_band_top_eV": -0.7, "conduction_band_bottom_eV": 2.63}}, "r²SCAN": {"moments_and_shares": "within VASP's atomic spheres", "nearest_atoms_of_the_replaced_atom_Å": {"O": [1.95, 1.95, 1.95, 1.95, 1.95, 1.95]}, "by_charge": {"+3": {"is_settled": false, "nearest_atoms_Å": {"O": [1.73, 1.74, 1.79, 1.93, 1.97, 2.05]}, "guest_off_its_site_Å": 0.28, "largest_move_of_a_host_atom_Å": 1.13, "the_cell's_moment_μB": 0, "highest_filled_orbital": {"eV": -0.12, "percent_on_the_guest": 0}, "lowest_empty_orbital": {"eV": 2.04, "percent_on_the_guest": 70}}, "+1": {"no_atom_moved_in_this_functional": true, "nearest_atoms_Å": {"O": [1.87, 1.88, 1.89, 1.91, 1.91, 1.91]}, "guest_off_its_site_Å": 0.02, "largest_move_of_a_host_atom_Å": 0.07, "the_cell's_moment_μB": 0, "highest_filled_orbital": {"eV": -0.14, "percent_on_the_guest": 0}, "lowest_empty_orbital": {"eV": 1.92, "percent_on_the_guest": 71}}, "0": {"nearest_atoms_Å": {"O": [1.87, 1.88, 1.97, 1.97, 1.97, 1.97]}, "guest_off_its_site_Å": 0.0, "largest_move_of_a_host_atom_Å": 0.08, "the_cell's_moment_μB": 1, "moment_on_the_guest_μB": 0.9, "highest_filled_orbital": {"eV": 1.35, "percent_on_the_guest": 73}, "lowest_empty_orbital": {"eV": 2.22, "percent_on_the_guest": 66}}, "-1": {"nearest_atoms_Å": {"O": [1.96, 1.96, 1.97, 1.97, 2.01, 2.01]}, "guest_off_its_site_Å": 0.0, "largest_move_of_a_host_atom_Å": 0.05, "the_cell's_moment_μB": 2, "moment_on_the_guest_μB": 1.56, "highest_filled_orbital": {"eV": 1.92, "percent_on_the_guest": 70}, "lowest_empty_orbital": {"eV": 2.56, "percent_on_the_guest": 44}}, "-2": {"nearest_atoms_Å": {"O": [1.99, 1.99, 1.99, 2.0, 2.0, 2.0]}, "guest_off_its_site_Å": 0.0, "largest_move_of_a_host_atom_Å": 0.18, "the_cell's_moment_μB": 3, "moment_on_the_guest_μB": 1.94, "highest_filled_orbital": {"eV": 2.24, "percent_on_the_guest": 59}, "lowest_empty_orbital": {"eV": 2.79, "percent_on_the_guest": 1}}}}, "HSE06": {"moments_and_shares": "Hirshfeld's and Voronoi's, in our DFT code", "nearest_atoms_of_the_replaced_atom_Å": {"O": [1.95, 1.95, 1.95, 1.95, 1.95, 1.95]}, "by_charge": {"+3": {"is_settled": false, "nearest_atoms_Å": {"O": [1.7, 1.71, 1.71, 1.9, 2.02, 2.1]}, "guest_off_its_site_Å": 0.32, "largest_move_of_a_host_atom_Å": 1.15, "the_cell's_moment_μB": 0, "highest_filled_orbital": {"eV": -0.15, "percent_on_the_guest": 0}, "lowest_empty_orbital": {"eV": 3.44, "percent_on_the_guest": 57}}, "+1": {"is_settled": false, "nearest_atoms_Å": {"O": [1.73, 1.74, 1.74, 2.05, 2.05, 2.06]}, "guest_off_its_site_Å": 0.14, "largest_move_of_a_host_atom_Å": 0.19, "the_cell's_moment_μB": 0, "highest_filled_orbital": {"eV": -0.24, "percent_on_the_guest": 0}, "lowest_empty_orbital": {"eV": 3.36, "percent_on_the_guest": 61}}, "0": {"is_settled": false, "nearest_atoms_Å": {"O": [1.84, 1.86, 1.97, 1.97, 1.98, 1.98]}, "guest_off_its_site_Å": 0.0, "largest_move_of_a_host_atom_Å": 0.11, "the_cell's_moment_μB": 1, "moment_on_the_guest_μB": 0.9, "highest_filled_orbital": {"eV": 0.57, "percent_on_the_guest": 58}, "lowest_empty_orbital": {"eV": 3.59, "percent_on_the_guest": 43}}, "-1": {"is_settled": false, "nearest_atoms_Å": {"O": [1.98, 1.98, 1.98, 1.98, 2.02, 2.02]}, "guest_off_its_site_Å": 0.0, "largest_move_of_a_host_atom_Å": 0.07, "the_cell's_moment_μB": 2, "moment_on_the_guest_μB": 1.69, "highest_filled_orbital": {"eV": 1.44, "percent_on_the_guest": 67}, "lowest_empty_orbital": {"eV": 3.85, "percent_on_the_guest": 12}}, "-3": {"is_settled": false, "nearest_atoms_Å": {"O": [1.97, 1.99, 1.99, 2.0, 2.0, 2.01]}, "guest_off_its_site_Å": 0.01, "largest_move_of_a_host_atom_Å": 0.25, "the_cell's_moment_μB": 4, "moment_on_the_guest_μB": 1.72, "highest_filled_orbital": {"eV": 2.61, "percent_on_the_guest": 1}, "lowest_empty_orbital": {"eV": 3.75, "percent_on_the_guest": 26}}}}, "DD-RSH-CAM": {"moments_and_shares": "Hirshfeld's and Voronoi's, in our DFT code", "nearest_atoms_of_the_replaced_atom_Å": {"O": [1.95, 1.95, 1.95, 1.95, 1.95, 1.95]}, "by_charge": {"+3": {"is_settled": false, "nearest_atoms_Å": {"O": [1.69, 1.7, 1.7, 1.88, 2.02, 2.11]}, "guest_off_its_site_Å": 0.33, "largest_move_of_a_host_atom_Å": 1.2, "the_cell's_moment_μB": 0, "highest_filled_orbital": {"eV": -0.14, "percent_on_the_guest": 0}, "lowest_empty_orbital": {"eV": 4.4, "percent_on_the_guest": 56}}, "+1": {"is_settled": false, "nearest_atoms_Å": {"O": [1.71, 1.76, 1.76, 1.98, 1.99, 2.13]}, "guest_off_its_site_Å": 0.15, "largest_move_of_a_host_atom_Å": 0.16, "the_cell's_moment_μB": 0, "highest_filled_orbital": {"eV": -0.18, "percent_on_the_guest": 0}, "lowest_empty_orbital": {"eV": 4.32, "percent_on_the_guest": 59}}, "0": {"is_settled": false, "nearest_atoms_Å": {"O": [1.85, 1.86, 1.97, 1.97, 1.98, 1.98]}, "guest_off_its_site_Å": 0.0, "largest_move_of_a_host_atom_Å": 0.11, "the_cell's_moment_μB": 1, "moment_on_the_guest_μB": 0.94, "highest_filled_orbital": {"eV": -0.15, "percent_on_the_guest": 0}, "lowest_empty_orbital": {"eV": 4.55, "percent_on_the_guest": 40}}, "-1": {"is_settled": false, "nearest_atoms_Å": {"O": [2.0, 2.0, 2.0, 2.0, 2.01, 2.01]}, "guest_off_its_site_Å": 0.0, "largest_move_of_a_host_atom_Å": 0.06, "the_cell's_moment_μB": 2, "moment_on_the_guest_μB": 1.76, "highest_filled_orbital": {"eV": 0.49, "percent_on_the_guest": 58}, "lowest_empty_orbital": {"eV": 4.8, "percent_on_the_guest": 1}}, "-3": {"is_settled": false, "nearest_atoms_Å": {"O": [1.99, 2.0, 2.0, 2.0, 2.0, 2.0]}, "guest_off_its_site_Å": 0.01, "largest_move_of_a_host_atom_Å": 0.23, "the_cell's_moment_μB": 4, "moment_on_the_guest_μB": 1.76, "highest_filled_orbital": {"eV": 1.98, "percent_on_the_guest": 0}, "lowest_empty_orbital": {"eV": 4.66, "percent_on_the_guest": 12}}}}}, "structure": {"host": {"relaxed_in": "r²SCAN", "relaxed_by": "our DFT code", "cell": {"a": 3.907}, "sites": [["Sr", "1a", 0, 0, 0], ["Ti", "1b", 0.5, 0.5, 0.5], ["O", "3c", 0, 0.5, 0.5]], "starting_structure": "a measured one from the Crystallography Open Database"}, "defect_in_r²SCAN": {"supercell_vectors_Å": [[3.907, 7.813, 3.907], [3.907, 3.907, -7.813], [-3.907, 7.813, -3.907]], "the_16_nearest_atoms_from_the_guest_by_charge_Å": {"+3, not settled": [["O", -0.41, 0.1, 1.68], ["O", 1.74, 0.08, -0.13], ["O", -0.12, -1.78, -0.11], ["O", -1.54, 0.06, -1.16], ["O", -0.15, 1.96, -0.15], ["O", -0.32, 0.06, -2.02], ["Sr", 1.84, -1.97, 1.81], ["Sr", 1.82, 2.03, 1.8], ["Sr", 1.78, -1.9, -2.14], ["Sr", -2.14, -1.97, 1.81], ["Sr", 1.77, 2.02, -2.16], ["Sr", -2.14, 2.08, 1.79], ["Sr", -2.2, -2.01, -2.26], ["Sr", -2.18, 2.13, -2.26], ["Ti", -0.17, 0.06, 3.82], ["Ti", 3.84, 0.08, -0.18]], "+1": [["O", 0.01, -1.87, -0.01], ["O", 0.01, 0.02, 1.88], ["O", -1.88, 0.01, -0.01], ["O", 0.01, 0.01, -1.91], ["O", 1.91, 0.02, -0.01], ["O", 0.01, 1.91, -0.01], ["Sr", -1.95, -1.94, 1.95], ["Sr", 1.95, -1.94, 1.94], ["Sr", -1.94, -1.94, -1.96], ["Sr", 1.95, -1.93, -1.95], ["Sr", 1.95, 1.95, 1.94], ["Sr", -1.94, 1.96, -1.95], ["Sr", -1.94, 1.96, 1.94], ["Sr", 1.95, 1.95, -1.95], ["Ti", -3.93, 0.01, -0.01], ["Ti", 0.0, 3.93, -0.01]], "0": [["O", -1.87, 0.0, 0.0], ["O", 1.88, 0.0, 0.0], ["O", 0.01, -1.97, 0.0], ["O", 0.0, 0.0, 1.97], ["O", 0.0, 1.97, 0.0], ["O", 0.01, 0.0, -1.97], ["Sr", 1.95, -1.94, -1.95], ["Sr", -1.94, 1.95, 1.95], ["Sr", -1.94, -1.95, 1.95], ["Sr", -1.95, -1.95, -1.95], ["Sr", 1.95, 1.95, -1.95], ["Sr", 1.95, 1.95, 1.95], ["Sr", -1.95, 1.95, -1.95], ["Sr", 1.95, -1.95, 1.95], ["Ti", 0.0, 3.89, 0.01], ["Ti", 0.01, -3.89, -0.01]], "-1": [["O", 0.0, -1.96, 0.0], ["O", 0.0, 1.96, 0.01], ["O", -1.96, 0.0, 0.0], ["O", 1.97, 0.0, 0.0], ["O", 0.01, 0.0, -2.01], ["O", -0.01, 0.0, 2.01], ["Sr", -1.95, 1.95, -1.95], ["Sr", -1.95, -1.95, -1.95], ["Sr", 1.95, -1.95, 1.95], ["Sr", 1.95, 1.95, 1.95], ["Sr", 1.95, -1.95, -1.96], ["Sr", 1.95, 1.96, -1.95], ["Sr", -1.95, 1.95, 1.95], ["Sr", -1.95, -1.95, 1.95], ["Ti", 0.01, 0.0, -3.88], ["Ti", 0.0, 0.0, 3.88]], "-2": [["O", 0.11, -1.99, -0.07], ["O", -0.11, 1.99, 0.08], ["O", 0.11, 0.07, -1.99], ["O", -0.11, -0.07, 1.99], ["O", -2.0, -0.12, -0.1], ["O", 2.0, 0.12, 0.1], ["Sr", 1.94, -1.94, -1.94], ["Sr", -1.94, 1.94, 1.94], ["Sr", 1.94, 1.95, -1.94], ["Sr", -1.95, -1.94, 1.94], ["Sr", 1.94, -1.94, 1.94], ["Sr", -1.95, 1.94, -1.94], ["Sr", 1.93, 1.95, 1.95], ["Sr", -1.94, -1.94, -1.95], ["Ti", 0.01, 0.01, -3.87], ["Ti", -3.87, -0.01, 0.0]]}}}, "notes": {"on all the methods": ["The perfect crystal gains by a distortion that a defect or a carrier set off in another calculation, so it is probably unstable at 0 K. These numbers count from the undistorted form, and a state whose cell has taken up that distortion comes out too low.", "Charges from +3 to −3 were calculated, in a supercell of 60 atoms whose images lie 9.6 Å apart. There, at one mean-value k-point, away from Γ, VASP relaxed 52 defect structures with PBEsol, and then, with r²SCAN, the best at each charge that the defect held. A relaxation stops, often at its first step in the second functional, once it is predicted to gain under 4 meV more in the first or 8 meV in the second (16 after its first step), and that gain is counted. One that runs out of steps may have up to 50 meV left. The size correction (after Kumagai and Oba) uses a static permittivity taken as over 200. In our DFT code's perturbation theory with r²SCAN a polar vibration is imaginary, at 91i cm⁻¹, so the crystal has no static permittivity of its own, and that vibration is taken as real and very soft. Of the structures in PBEsol, 24 began from random distortions, at charges of +1, 0, −1 and −2. Where PBEsol left other forms near the best there, the lowest few were relaxed in r²SCAN too. That stage, with its finds carried to nearby charges, lowered the first supercell's own state by 0.13 eV at −2. Since the first supercell's size can decide between close structures, one more of them, at a charge of −1, was relaxed in r²SCAN in a larger one too. No clearly lower state came of that. After all that, three more structures were supplied, since other runs of ours suggested a lower state or a further stable charge. At +3 and +1 there were two from a separate search of ours for the same defect, in r²SCAN and HSE06, whose moves of the atoms were copied from a wider supercell. At +2 there was one that we had relaxed from the structure that was supplied at the next charge. Each was relaxed in r²SCAN in the first supercell and, if it was sound there, in the larger one, which decides. At +3 and +2 it gave the only state that the defect holds by itself in r²SCAN. At +1 it gave no clearly lower state that is counted in r²SCAN. This study's search in PBEsol hadn't reached +3 and +2.", "This V has no valence electron left to give once the defect's charge is +1, so at +3 the further holes are on the host's atoms.", "Only the nearest neighbours are listed, so longer bonds may be left out.", "Every value leaves out spin–orbit coupling, which in r²SCAN narrows the host's gap by 0.02 eV (1%).", "The host was relaxed with its symmetry kept. On a coarser k-mesh that both codes took, VASP's gap with the supercell's PAW files differs from our DFT code's in HSE06 by −0.077 eV (−2.3%), and in DD-RSH-CAM by −0.089 eV (−2.1%). The conduction-band bottom is set by our DFT code's gap, so depths below it from VASP's cells would change by as much against VASP's own.", "DD-RSH-CAM's share of exact exchange comes from the electronic permittivity in r²SCAN, and wasn't made self-consistent. Fitted to the screening in the random-phase approximation on r²SCAN's bands, its inverse range is 1.43 Å⁻¹.", "The search can still miss a lower structure. In 91 settled defects of a random sample, twelve further random starting structures at each charge that they held lowered the least energy at some Fermi level by over 0.1 eV in 11, in r²SCAN's first supercell. The median of those falls was 0.4 eV (17% of the gap), and the largest 1.9 eV. Counting unstable charges too, 27 of 424 states fell by over 0.1 eV. This record's values include no such further random structures.", "At a charge of −2, the stage with random starts replaced the search's earlier state, for a gain of under 0.5 eV. That earlier state didn't go on to any larger supercell or hybrid, where it could be the lower. ", "To scale any error here, 0.1 eV is 3% of this crystal's gap in HSE06. The tests and other runs of ours that the methods' notes cite mostly used earlier builds of the programs."], "on r²SCAN": ["Aligned by the mean electrostatic potential, HSE06's valence-band top lies 0.70 eV below r²SCAN's, and its conduction-band bottom 0.39 eV above r²SCAN's, whose gap is 2.24 eV with the supercell's settings. Unless it is said below, a deep level stays put while those edges move, so its depth changes by that edge's shift.", "With r²SCAN, VASP also relaxed the states that are stable or nearly so in a larger supercell, of 130 atoms whose images lie 12.4 Å apart, and corrected them likewise. That changed their energies by +0.23 eV at +3, +0.03 eV at +2, +0.05 eV at +1, −0.02 eV at 0, −0.07 eV at −1 and −0.11 eV at −2. The results include those changes, while the structures and the relaxation that follows a capture are the first cell's. Any other charge takes the change of the nearest one that was repeated. Counting from the valence-band top, the first cell alone gave (+3/+1) at 0.49 eV; (+1/0) at 2.31 eV; (0/−1) at 2.71 eV; (−1/−2) at 2.91 eV. Not all of that is settled.", "At a charge of +1, it has 6 O at 1.87 to 1.91 Å, where Ti had 6 O at 1.95 Å. At a charge of 0, with one unpaired electron and 82% of the atoms' spin on one V, it has 6 O at 1.87 to 1.97 Å, where Ti had 6 O at 1.95 Å. At a charge of −1, with two unpaired electrons and 78% of the atoms' spin on one V, it has 6 O at 1.96 to 2.01 Å, where Ti had 6 O at 1.95 Å. At a charge of +3, it has 6 O at 1.73 to 2.05 Å, where Ti had 6 O at 1.95 Å, and lies 0.3 Å off the site, and one O atom has moved 1.1 Å off its site, and two O have formed a bond of 1.50 Å. At a charge of −2, with three unpaired electrons and 63% of the atoms' spin on one V, it has 6 O at 2.00 Å, where Ti had 6 O at 1.95 Å.", "At a charge of 0 the defect can capture a hole from the valence-band top, which frees 2.24 eV. The atoms then move, by 1.1 amu^½ Å in mass-weighted distance, and give 0.81 eV to phonons, so the emission peaks at 1.43 eV. Of that relaxation, 0.39 eV is the correction for the cell's size, mostly for the ions' polarisation beyond it. The motion and its forces are only those within the cell. By the forces that set off that motion, the phonons' mean energy is 84 meV, and so the Huang–Rhys factor is 9.6. That makes the band 0.61 eV wide at half its height in the cold, and 0.64 eV at 300 K. The two states' parabolas cross 0.64 eV up, which is the classical barrier to capture without light. Any error in HSE06's gap passes into these energies. Stiff modes rule the phonons' mean energy, so the Huang–Rhys factor is a lower bound. This isn't the light of a transition within V's own d or f shells, which wasn't calculated. The hole is taken from its band's edge, though by this method it first traps itself in this crystal, by perhaps 0.15 eV, which would lower the zero-phonon line by as much. In our tests of an earlier version of this method in GaN, emission peaks were 0.15 to 0.9 eV too low, or 4 to 26% of its gap.", "Where V has a partly filled d or f shell, its levels are less sure, since r²SCAN misplaces such a shell. The study stops at a charge of +3, though the defect may have more electrons to lose. So a level may be missing, and the formation energy too high where the Fermi level is low.", "At a charge of +3, some of the holes are in a bond between the host's own O atoms. In r²SCAN the lowest such bond that we found in the perfect crystal, calculated likewise, has its own level (+2/0) 0.34 eV above the valence-band top. The defect's state in r²SCAN lies only 0.13 eV lower than it would with such holes in such bonds far away, so they are taken as the host's, and that method counts no charge from +3 up. Whether a charge more positive than +1 is stable isn't known, since that turns on an energy that this method can't give.", "These numbers aren't settled, and are only for information. With the Fermi level at the valence-band top, the formation energy came out at −2.97 eV at a charge of +3 and −0.70 eV at +2. Counted from the valence-band top, the runs put the level (+3/+1) at 0.40 eV.", "No formation energy is given at a charge of −3, where the spin that lay lowest in PBEsol had some of its charge in a band, so that the one that was kept may be an excited state.", "O₂ is taken as no richer than at 1000 K and 1 bar, and all else is at 0 K. With the Fermi level less than 2.16 eV above the valence-band top, or less than 0.59 eV below the conduction-band bottom, its energy is below zero, so it would form until it had pushed the Fermi level back.", "The charge −1 is stable by only 0.10 eV, which is within this method's error, so it may not be stable at all. In such a compound of Ti, HSE06's gap may be too wide as well as too narrow, and the levels' depths err with it. The edges' error also passes into the formation energies of charged states, and of those with a shallow or localised carrier.", "The chemical potentials rest on energies at 0 K in r²SCAN, by our DFT code, of the elements, the host and any competing phases, each relaxed within its symmetry and searched for lower magnetic states in small cells. Those phases were picked from lists of known and predicted crystals by earlier calculations and learned potentials' estimates, so one may have been missed. Unmeasured cells that seem to be only the host with a little of the guest weren't counted.", "The formation energy depends only on the difference between the two chemical potentials, and other pairs may give the same."], "on HSE06": ["Our DFT code then relaxed the perfect cell and ten of the defect's structures in HSE06, on the same lattice. The perfect cell's atoms hardly moved. The valence-band top is the perfect cell's highest level, moved by HSE06's step from its k-point to the true top, and the gap of 3.3 eV is HSE06's by our DFT code.", "A charge of −3 isn't counted, since its last carriers may belong to the host, and stay near the defect only in so small a cell. But it may be a real state of the defect.", "At each structure's end our DFT code searched for a lower electronic state, with the net spin free. The atoms were held in that search, so it can miss a state that is lower only once they have moved. For the states that count it found none more than 0.03 eV lower.", "At a charge of −3 the defect was also relaxed from the structure and spin that it has in DD-RSH-CAM, which gave the state that counts, whose gain on relaxing is from there. Last, this hybrid relaxed the defect straight from each supplied structure. At +3, +2 and +1 that gave the state that counts, whose gain on relaxing is from there.", "With r²SCAN, VASP also relaxed the states that are stable or nearly so in a larger supercell, of 130 atoms whose images lie 12.4 Å apart, and corrected them likewise. That changed their energies by +0.23 eV at +3, +0.03 eV at +2, +0.05 eV at +1, −0.02 eV at 0, −0.07 eV at −1 and −0.11 eV at −2. HSE06 wasn't run in that cell, and its energies at those charges are given the same changes. Any other charge takes the change of the nearest one that was repeated.", "As the Fermi level rises through the gap, the defect's charge seems to go from +3 to +1, then 0, then −1, then −3. (+3/+1) lies 0.61 eV above the valence-band top and 2.72 eV below the conduction-band bottom. It takes more than one electron at once (negative U), and there the charge +2 lies 1.28 eV higher. (+1/0) lies 1.86 eV above the valence-band top and 1.47 eV below the conduction-band bottom. (0/−1) lies 2.44 eV above the valence-band top and 0.89 eV below the conduction-band bottom. (−1/−3) isn't settled, and came out 3.11 eV above the valence-band top and 0.22 eV below the conduction-band bottom. It takes more than one electron at once (negative U), and there the charge −2 lies 0.16 eV higher.", "Counting from the valence-band top, the study from r²SCAN's energies, in the same gap, has (+3/+1) at 0.40 eV; (+1/0) at 2.24 eV; (0/−1) at 2.67 eV; (−1/−2) at 2.87 eV. Not all of that study's levels are settled.", "At a charge of +1, it has 6 O at 1.73 to 2.06 Å, where Ti had 6 O at 1.95 Å. At a charge of 0, with one unpaired electron and 81% of the atoms' spin on one V, it has 6 O at 1.84 to 1.98 Å, where Ti had 6 O at 1.95 Å. At a charge of +3, it has 6 O at 1.70 to 2.10 Å, where Ti had 6 O at 1.95 Å, and lies 0.3 Å off the site, and one O atom has moved 1.1 Å off its site, and two O have formed a bond of 1.45 Å. At a charge of −1, with two unpaired electrons and 85% of the atoms' spin on one V, it has 6 O at 1.98 to 2.02 Å, where Ti had 6 O at 1.95 Å. At a charge of −3, with four unpaired electrons and 78% of the atoms' spin on one V and two Ti, it has 6 O at 1.97 to 2.01 Å, where Ti had 6 O at 1.95 Å.", "The defect's own relaxation in HSE06 gained 0.69 eV at +3, 0.08 eV at +2, 0.16 eV at +1, 0.02 eV at 0, 0.05 eV at −1, 0.16 eV at −2 and 0.08 eV at −3.", "At a charge of 0 the defect can capture a hole from the valence-band top, which frees 1.86 eV. The atoms then move, by 3.4 amu^½ Å in mass-weighted distance, and give 1.11 eV to phonons, so the emission peaks at 0.75 eV. Of that relaxation, 0.37 eV is the correction for the cell's size, mostly for the ions' polarisation beyond it. The motion and its forces are only those within the cell. By the forces that set off that motion, the phonons' mean energy is 72 meV, and so the Huang–Rhys factor is 15. That makes the band 0.67 eV wide at half its height in the cold, and 0.71 eV at 300 K. The two states' parabolas cross 0.13 eV up, which is the classical barrier to capture without light. Any error in HSE06's gap passes into these energies. Stiff modes rule the phonons' mean energy, so the Huang–Rhys factor is a lower bound. This isn't the light of a transition within V's own d or f shells, which wasn't calculated. This hybrid's light, as it's calculated here, wasn't checked against measurement.", "Where V has a partly filled d or f shell, its levels are less sure, since its starting structures and spins come mostly from semilocal functionals, and a hybrid too can misplace such a shell. That near the conduction-band bottom, and at so high a charge, (−1/−3) may not lie in the gap at all, given the error of the correction for the cell's size. The study stops at a charge of +3, though the defect may have more electrons to lose. So a level may be missing where the Fermi level is low.", "In such a compound of Ti, HSE06's gap may be too wide as well as too narrow, and the levels' depths err with it.", "At a charge of +3, some of the holes are in a bond between the host's own O atoms. In HSE06 the lowest such bond that we found in the perfect crystal, calculated likewise, has its own level (+2/0) 0.53 eV above the valence-band top. To move two of the defect's holes into one far away would cost 0.16 eV at +3."], "on DD-RSH-CAM": ["Our DFT code then relaxed the perfect cell and nine of the defect's structures in DD-RSH-CAM, on the same lattice. The perfect cell's atoms hardly moved. The valence-band top is the perfect cell's highest level, moved by DD-RSH-CAM's step from its k-point to the true top, and the gap of 4.3 eV is DD-RSH-CAM's by our DFT code. DD-RSH-CAM's share of exact exchange falls from 100% at short range to 18% at long range, which is the inverse of the crystal's electronic permittivity, and is half way between at 0.3 Å. Where a band edge is made of d levels whose shell isn't full, DD-RSH-CAM's gap can be far too wide: by 1 to 3 eV in the monoxides from MnO to NiO (Liu et al., 2020, J. Phys.: Condens. Matter 32, 015502). In our tests it is 0.7 eV too wide in TiO₂, whose shell is empty, and in LiCoO₂, whose cobalt has no moment, it is 6.5 eV where HSE06 gives 4.2.", "A charge of −3 isn't counted, since its last carriers may belong to the host, and stay near the defect only in so small a cell. But it may be a real state of the defect.", "At each structure's end our DFT code searched for a lower electronic state, with the net spin free. The atoms were held in that search, so it can miss a state that is lower only once they have moved. At a charge of −3 the state that counts is that search's, with four unpaired electrons, and lies 2.45 eV below the state with no net spin from which the search began, which is part of its gain on relaxing.", "Last, this hybrid relaxed the defect straight from each supplied structure. At +3 and +2 that gave the state that counts, whose gain on relaxing is from there. At +1 that gave no clearly lower state that is counted.", "With r²SCAN, VASP also relaxed the states that are stable or nearly so in a larger supercell, of 130 atoms whose images lie 12.4 Å apart, and corrected them likewise. That changed their energies by +0.23 eV at +3, +0.03 eV at +2, +0.05 eV at +1, −0.02 eV at 0, −0.07 eV at −1 and −0.11 eV at −2. DD-RSH-CAM wasn't run in that cell, and its energies at those charges are given the same changes. Any other charge takes the change of the nearest one that was repeated.", "As the Fermi level rises through the gap, the defect's charge seems to go from +3 to +1, then 0, then −1, then −3. (+3/+1) lies 1.19 eV above the valence-band top and 3.08 eV below the conduction-band bottom. It takes more than one electron at once (negative U), and there the charge +2 lies 0.65 eV higher. (+1/0) lies 1.74 eV above the valence-band top and 2.53 eV below the conduction-band bottom. (0/−1) lies 2.43 eV above the valence-band top and 1.84 eV below the conduction-band bottom. (−1/−3) isn't settled: at a charge of −2, a further hole may well be held like the one before it, but this method can't show by how much. Whatever that state's energy, the charges −1 and −3 cross 3.32 eV above the valence-band top and 0.94 eV below the conduction-band bottom. The charge of −1 may not be stable at all, since the state at a charge of −2 may lie lower.", "Counting from the valence-band top, the study from r²SCAN's energies, in HSE06's gap of 3.3 eV, has (+3/+1) at 0.40 eV; (+1/0) at 2.24 eV; (0/−1) at 2.67 eV; (−1/−2) at 2.87 eV. That puts (+3/+1) 2.93 eV, (+1/0) 1.09 eV, (0/−1) 0.66 eV and (−1/−2) 0.46 eV below HSE06's conduction-band bottom. Not all of that study's levels are settled.", "At a charge of +1, it has 6 O at 1.71 to 2.13 Å, where Ti had 6 O at 1.95 Å. At a charge of 0, with one unpaired electron and 83% of the atoms' spin on one V, it has 6 O at 1.85 to 1.98 Å, where Ti had 6 O at 1.95 Å. At a charge of +3, it has 6 O at 1.69 to 2.11 Å, where Ti had 6 O at 1.95 Å, and lies 0.3 Å off the site, and one O atom has moved 1.2 Å off its site, and two O have formed a bond of 1.44 Å. At a charge of −1, with two unpaired electrons and 88% of the atoms' spin on one V, it has 6 O at 2.01 Å, where Ti had 6 O at 1.95 Å. At a charge of −3, with four unpaired electrons and 84% of the atoms' spin on one V and two Ti, it has 6 O at 2.00 Å, where Ti had 6 O at 1.95 Å.", "In DD-RSH-CAM some of the charge is in a band at a charge of −2, so that state is left out.", "The defect's own relaxation in DD-RSH-CAM gained 0.73 eV at +3, 0.14 eV at +2, 0.24 eV at +1, 0.02 eV at 0, 0.12 eV at −1 and 2.69 eV at −3.", "At a charge of −1 the defect can capture a hole from the valence-band top, which frees 2.43 eV. The atoms then move, by 1.3 amu^½ Å in mass-weighted distance, and give 1.17 eV to phonons, so the emission peaks at 1.26 eV. Of that relaxation, 0.37 eV is the correction for the cell's size, mostly for the ions' polarisation beyond it. The motion and its forces are only those within the cell. By the forces that set off that motion, the phonons' mean energy is 89 meV, and so the Huang–Rhys factor is 13. That makes the band 0.76 eV wide at half its height in the cold, and 0.79 eV at 300 K. The two states' parabolas cross 0.34 eV up, which is the classical barrier to capture without light. Any error in DD-RSH-CAM's gap passes into these energies. Stiff modes rule the phonons' mean energy, so the Huang–Rhys factor is a lower bound. This isn't the light of a transition within V's own d or f shells, which wasn't calculated. This hybrid's light, as it's calculated here, wasn't checked against measurement.", "Where V has a partly filled d or f shell, its levels are less sure, since its starting structures and spins come mostly from semilocal functionals, and a hybrid too can misplace such a shell. The study stops at a charge of +3, though the defect may have more electrons to lose. So a level may be missing where the Fermi level is low.", "These further numbers aren't settled. A state at a charge of −2 isn't counted, since some of the charge is in a band. If it is counted, then by DD-RSH-CAM's own states, at +3, +2, +1, 0, −1, −2 and −3, the metastable (−2/−3) lies 1.82 eV below the conduction-band bottom. The energy of so spread an electron depends on the cell. At its one k-point, the perfect crystal's lowest empty level lies 0.44 eV above the conduction-band bottom, and the electron gains up to 0.36 eV by exchange with itself.", "At a charge of +3, some of the holes are in a bond between the host's own O atoms. In DD-RSH-CAM the lowest such bond that we found in the perfect crystal, calculated likewise, has its own level (+2/0) 1.04 eV above the valence-band top. To move two of the defect's holes into one far away would cost 0.29 eV at +3."]}, "run_times": ["HSE06 single point, with a search for lower states, in our DFT code, 2 runs (60 atoms): 102 to 207 s each on 8 vCPUs (AMD EPYC).", "HSE06 relaxation, with a search for lower states, in our DFT code, 10 runs (60 atoms): 83 to 4,051 s each on 8 vCPUs (AMD EPYC).", "HSE06 band edges of the host in our DFT code (5 atoms): 6 s on 16 vCPUs (AMD EPYC).", "DD-RSH-CAM single point, with a search for lower states, in our DFT code, 2 runs (60 atoms): 386 to 1,809 s each on 8 vCPUs (AMD EPYC).", "DD-RSH-CAM relaxation, with a search for lower states, in our DFT code, 9 runs (60 atoms): 120 to 7,622 s each on 8 vCPUs (AMD EPYC, Intel Xeon).", "DD-RSH-CAM band edges of the host in our DFT code (5 atoms): 7 s on 16 vCPUs (AMD EPYC).", "HSE06 relaxation, with a search for lower states, in our DFT code, 3 runs (60 atoms): 16 to 25 s each on one H100.", "DD-RSH-CAM relaxation, with a search for lower states, in our DFT code, 3 runs (60 atoms): 18 to 42 s each on one H100.", "HSE06 single point of a reference in our DFT code, 2 runs (1 to 2 atoms): 21 to 37 s each on 8 vCPUs (AMD EPYC).", "r²SCAN single point, with a search for lower states, in our DFT code, 6 runs (60 atoms): 41 to 131 s each on 8 vCPUs (AMD EPYC, AMD EPYC 9755).", "r²SCAN single point of a reference in our DFT code, 2 runs (1 to 2 atoms): 3 to 6 s each on 8 vCPUs (AMD EPYC).", "G₀W₀ of the host in our DFT code (5 atoms): 16 s on 16 vCPUs (Intel Xeon).", "G₀W₀ of a doped supercell in our DFT code (60 atoms): 39 s on 16 vCPUs (AMD EPYC)."]}